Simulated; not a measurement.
{"formula": "ScCrC2", "space_group": "P6_3/mmc", "property": "plasma frequency and Fermi velocity", "method": {"name": "r²SCAN", "program": "The DFT code and BoltzTraP2 26.3.1", "known_error": "In our tests on 28 metals, its plasma frequencies missed the measured ones by 13% in the median and were mostly too high, most of all in the magnets Fe and FeSn, at 1.7 and 2.6 times the measured."}, "notes": ["BoltzTraP2 interpolated the bands from 366 irreducible k-points. The sums over the Fermi surface are at 300 K, without spin–orbit coupling, averaged over magnetic domains. The plasma frequency is Drude's, unscreened. All electrons are taken to have one mean free path λ, which isn't calculated. Correlations that make electrons heavier are left out.", "These are the figures of the magnetic order that is given, and can change much with that order.", "The remaining notes are on the crystal's structure and ground state.", "r²SCAN puts the magnetic metals Cr, Fe and Co too low in energy beside many of their compounds, so one that has been made can seem unstable, most of all where that element is among its competing phases.", "r²SCAN can give a metal moments that are too large, or that the real one lacks, and can choose the wrong order."], "values": {"plasma_frequency_eV": 3.35, "rms_fermi_velocity_1e5_m_per_s": 3.52, "resistivity_times_mean_free_path_1e-16_ohm_m2": 15.8, "lowest_plasma_frequency_eV": 2.69, "highest_plasma_frequency_eV": 3.64, "resistivity_times_mean_free_path_along_best_axis_1e-16_ohm_m2": 13.3, "resistivity_times_mean_free_path_along_worst_axis_1e-16_ohm_m2": 25.9}, "structure": {"cell": {"a": 3.266, "c": 9.007}, "sites": [["Sc", "2a", 0, 0, 0], ["Cr", "2c", "1/3", "2/3", 0.25], ["C", "4f", "1/3", "2/3", 0.6651]], "relaxed_in": "r²SCAN", "starting_structure": "a calculated one from the Materials Project"}, "ground_state": {"method": "r²SCAN", "program": "dft", "energy_above_hull_meV_per_atom": 1, "magnetic_order": "antiferromagnetic"}, "notes_on_the_results": {"notes": ["The plasma frequency is 3.64 eV in the ab plane and 2.69 along c, with a root mean square of 3.35. On their own k-mesh, these sums have 0.36 states per eV and atom at the Fermi level.", "The resistivity times λ is 13.3 × 10⁻¹⁶ Ω m² in the ab plane and 25.9 along c, with a harmonic mean of 15.8.", "The remaining notes are on the crystal's structure and ground state.", "The crystal's relaxation began in space group Pmmn with 16 atoms in the primitive cell, and ended within 0.03 Å of the higher symmetry of space group P6_3/mmc."]}, "run_times": {"this_property": ["r²SCAN single point with band energies, 3 runs (16 atoms, 528 k-points, spin-polarised): from 25 s (bands at 140 k-points) to 38 s (bands at 320 k-points) on 16 vCPUs (AMD EPYC), summing to 93 s.", "BoltzTraP2, band interpolation and Boltzmann transport, 2 runs (16 atoms): 3 s (16 bands, 140 irreducible k-points) and 5 s (18 bands, 366 irreducible k-points) on 4 vCPUs (AMD EPYC).", "Together these used 25 vCPU-minutes."]}}